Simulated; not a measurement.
{"formula": "BaHfF6", "space_group": "Cmme", "property": "point defect", "of": {"defect": "Ba vacancy"}, "method": {"name": "r²SCAN supercell at one k-point, searched from several starting structures in PBEsol, corrected for its size, and set against HSE06's band edges", "program": "VASP 6.6.1, with our DFT code for the band edges and the permittivity, and pydefect 0.10.1 for the correction"}, "notes": ["Charges from +2 to −2 were calculated, in a supercell of 96 atoms whose images lie 10.9 Å apart. There, at one mean-value k-point, away from Γ, VASP relaxed 39 defect structures with PBEsol, and then, with r²SCAN, the best at each charge that the defect held. A relaxation stops, often at its first step in the second functional, once it is predicted to gain under 4 meV more in the first or 8 meV in the second, and that gain is counted. One that runs out of steps may have up to 50 meV left. The size correction (after Kumagai and Oba) uses a static permittivity of 8.2 to 13.3 by axis.", "The band edges are HSE06's, by our DFT code, 9.5 eV apart. Aligned by the mean electrostatic potential, HSE06's valence-band top lies 1.04 eV below r²SCAN's, and its conduction-band bottom 0.51 eV above r²SCAN's, whose gap is 7.98 eV with the supercell's settings. These values leave out spin–orbit coupling, which narrows the ground state's gap by 0.13 eV. Unless it is said below, a deep level stays put while those edges move, so its depth changes by that edge's shift.", "Only the nearest neighbours are listed, so longer bonds may be left out.", "The remaining notes are on the crystal's structure and ground state.", "The gap of a halide in r²SCAN is typically 25 to 35% too narrow, by our tests.", "With spin–orbit coupling a gap in r²SCAN is usually too narrow, so it needn't be nearer the real one than the gap without."], "caution": "Some of these results are doubtful; see the notes after them.", "structure": {"cell": {"a": 7.578, "b": 11.487, "c": 5.459}, "sites": [["Ba", "4g", 0, 0.25, 0.4375], ["Hf", "4a", 0.25, 0, 0], ["F", "8m", 0, 0.0656, 0.1571], ["F", "16o", 0.1922, 0.1259, 0.7525]], "relaxed_in": "r²SCAN", "starting_structure": "a calculated one from the Materials Project"}, "values": {"stable_charges": null, "transition_levels": null, "formation_energy_with_fermi_level_at_valence_band_top_eV": null, "formation_energy_with_fermi_level_in_mid_gap_eV": null}, "ground_state": {"method": "r²SCAN", "program": "our DFT code", "energy_above_hull_meV_per_atom": 9, "magnetic_order": "none"}, "notes_on_the_results": {"notes": ["The defect's levels aren't settled, since at a charge of +1 a run didn't finish or didn't settle.", "The study goes on without counting those runs of the defect, so none of the numbers below is settled. That leaves no calculated state at a charge of +1, though one there may be stable. It may lie far lower, so any formation energy below may be far too high, and any charge beyond those that were calculated is a guess. As the Fermi level rises through the gap, the defect's charge goes from +2 to 0, then −2. (+2/0) isn't settled: at a charge of +1, a state that holds its electron may be missing. Whatever that state's energy, the charges +2 and 0 cross 1.41 eV above the valence-band top and 8.11 eV below the conduction-band bottom. The charge of 0 may not be stable at all, since the state at a charge of +1 may lie lower. (0/−2) lies 1.86 eV above the valence-band top and 7.66 eV below the conduction-band bottom. It takes more than one electron at once (negative U), and there the charge −1 lies 0.16 eV higher.", "At a charge of −2, its 10 nearest F (at first 2.61 to 2.92 Å away) move about 0.1 Å outwards. At a charge of 0, one F atom nearby moves 4.2 Å, into the empty site, and then has 2 F at 1.66 to 1.75 Å. At a charge of +2, one F atom nearby moves 4.1 Å, into the empty site, and then has 1 F at 1.52 Å, and 4 atoms have between them formed 2 F–F bonds of 1.51 Å.", "Formation energy, not settled: −2.35 eV with the Fermi level in mid-gap (0.63 eV at the valence-band top and −11.87 eV at the conduction-band bottom), under the conditions of growth that favour the defect most, with a chemical potential, counted from the element at 0 K, of −10.90 eV for Ba, in equilibrium with F₂ gas at 1000 K and 1 bar, solid Ba₂HfF₈ (structure by analogy) and solid HfF₄ (structure by analogy). Under the conditions that favour it least, it costs 8.01 eV more. Where the energy is below zero, the defect would form until it had moved the Fermi level.", "At a charge of 0 the defect can capture an electron from the conduction-band bottom, which frees 7.50 eV. Its luminescence isn't settled, since its levels aren't, so these numbers are only for information. The atoms then rearrange, by 20.5 amu^½ Å in mass-weighted distance, and give 3.48 eV to phonons, so the emission peaks at 4.02 eV. Of that relaxation, 0.60 eV is the correction for the cell's size, mostly for the ions' polarisation beyond it. The motion and its forces are only those within the cell. An atom moves by 1.5 Å or more, so that distance is too long if a like site lies nearer. By the forces that set off that motion, the phonons' mean energy is 59 meV, and so the Huang–Rhys factor is 59. That makes the band 1.06 eV wide at half its height in the cold, and 1.18 eV at 300 K. The two states' parabolas cross 1.2 eV up, which is the classical barrier to capture without light. Any error in HSE06's gap passes into these energies. This capture is at the level (0/−1), 2.03 eV above the valence-band top and 7.50 eV below the conduction-band bottom. That isn't among the levels above, since the state at a charge of −1 misses being stable by 0.16 eV where it comes nearest. In that state, with one unpaired electron and 63% of the atoms' spin on one F, its 10 nearest F (at first 2.61 to 2.92 Å away) move by up to 0.1 Å outwards and 0.5 Å inwards.", "At a charge of +1 and 0 at least one starting structure didn't settle, or rearranged the whole cell, and is left out. At a charge of 0 or above, the vacancy's holes can bond the anions around it in many ways. So further starting structures brought those anions together, or moved one towards the empty site. The most promising new structures, if any, were also relaxed in r²SCAN, and count where it finds them clearly lower. A still lower one isn't ruled out.", "These further numbers aren't settled. With a calculated band mass of 5.1 free-electron masses, a hydrogen-like model would bind the electron at a charge of +1 by roughly 2.9 eV, though it doesn't hold for so tight an orbit.", "The remaining notes are on the crystal's structure and ground state.", "The crystal lies 9 meV per atom above another structure of this formula, one built by analogy with a form of BaZrF₆, in space group P2_1/c."], "on_the_method": {"known_error": "This sort of defect wasn't checked systematically, but donors' levels deeper than 0.1 eV were 0.4 eV from measured ones on average, and anion vacancies' 0.6 eV; formation energies were 0.5 eV off for Schottky and Frenkel pairs, nearly all in halides, and a like calculation of neutral oxygen vacancies was 0.8 eV off."}}, "run_times": {"this_property": ["Our DFT code, r²SCAN single point (16 atoms, 48 k-points): 10 s on 4 vCPUs (AMD EPYC).", "Our DFT code, HSE06 single point with band energies (16 atoms, 36 k-points, bands at 4 k-points): 68 s on 16 vCPUs (AMD EPYC).", "Our DFT code, r²SCAN single point with band energies (16 atoms, 90 k-points, bands at 4 k-points): 14 s on 4 vCPUs (AMD EPYC).", "Our DFT code, r²SCAN DFPT Γ-point phonons, permittivity and Born charges with their ground state (16 atoms, 48 k-points, further k-points of its own for the field's response): 31 s on 16 vCPUs (AMD EPYC).", "pydefect, finite-size charge corrections, 32 runs: 2 to 3 s each on 4 vCPUs, summing to 84 s.", "Its runs, timed or not, include those on the perfect crystal, and any on an element, but not those behind its hull of competing phases."]}}